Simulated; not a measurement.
{"formula": "KInS2", "space_group": "C2/c", "property": "relaxed structure and ground state", "method": {"name": "BLYP", "program": "dft", "in_general": "The crystal is relaxed with density functional theory in a plane-wave PAW code, using BLYP, a GGA functional, with spin. DFT starts from a learned potential's guess (PET-MAD or PET-OMat) where that lies near the starting structure, and from the starting structure too where the guess goes far. A few collinear magnetic orders are tried wherever a moment survives, and the relaxation keeps the starting symmetry unless such an order lowers it. All this is at 0 K, for perfectly ordered crystals, without zero-point energy, spin–orbit coupling, a Hubbard U or long-range dispersion forces."}, "structure": {"cell": {"a": 11.456, "b": 11.435, "c": 15.512, "beta": 100.71}, "sites": [["K", "8f", 0.0193, 0.174, 0.3847], ["K", "8f", 0.2027, 0.453, 0.1162], ["In", "8f", 0.1016, 0.1875, 0.6558], ["In", "8f", 0.1463, 0.4353, 0.8448], ["S", "4e", 0, 0.4294, 0.25], ["S", "4e", 0, 0.9437, 0.25], ["S", "8f", 0.0369, 0.3218, 0.9449], ["S", "8f", 0.1941, 0.0531, 0.5575], ["S", "8f", 0.2427, 0.1907, 0.2476]], "relaxed_in": "BLYP", "starting_structure": "a measured one from the Crystallography Open Database", "before_relaxation": {"space_group": "C2/c", "cell": {"a": 11.003, "b": 10.995, "c": 15.021, "beta": 100.6}, "sites": [["K", "8f", 0.0342, 0.1874, 0.384], ["K", "8f", 0.2168, 0.4382, 0.1165], ["In", "8f", 0.1004, 0.1885, 0.6552], ["In", "8f", 0.1478, 0.4361, 0.8448], ["S", "4e", 0, 0.4284, 0.25], ["S", "4e", 0, 0.9487, 0.25], ["S", "8f", 0.0485, 0.3129, 0.9464], ["S", "8f", 0.2017, 0.0643, 0.5557], ["S", "8f", 0.2403, 0.1879, 0.2494]]}}, "values": {"volume_Å3_per_atom": 31.2, "density_g_per_cm3": 2.9, "formation_energy_eV_per_atom": -1.018, "band_gap_eV": 1.78, "least_direct_gap_eV": 1.79, "magnetic_order": "none"}, "measured": ["Measured at an unlisted temperature: a = 11.003 Å, b = 10.995 Å, c = 15.021 Å and β = 100.60° (Eisenmann and Hofmann, Zeitschrift für Kristallographie 195, 318, 1991; COD 8104474). The relaxed volume is 11.8% larger. In the measured cell, the relaxed fractional coordinates put every atom within 0.23 Å of its measured place."], "notes_on_the_results": {"notes": ["Relaxed KInS₂: space group C2/c, 32 atoms in the primitive cell, 31.20 Å³ per atom, 2.90 g/cm³", "Neighbours: K1 has 7 S at 3.30 to 3.79 Å [1 more S at 4.50 Å]. K2 has 7 S at 3.32 to 3.76 Å. In1 and In2 have 4 S at 2.52 to 2.54 Å [InS₄ tetrahedron, angles 105 to 114°]. S1, S2 and S5 have 2 In at 2.52 to 2.54 Å (105 to 107° apart) and 4 K at 3.31 to 3.65 Å. S3 and S4 have 2 In at 2.53 to 2.54 Å (105 to 107° apart) and 3 K (2 at 3.30 to 3.34 and 1 at 3.76 to 3.79 Å). The shortest K–In distance is 3.93 Å.", "Formation energy: −1.018 eV per atom, from bcc K (space group Im-3m), tetragonal In (space group I4/mmm) and orthorhombic S₈ (space group Fddd).", "Magnetism: no moments survive from a start with parallel spins.", "Band gap (BLYP): 1.78 eV, indirect, from a point near k = (0.15, 0.13, −0.15) to Γ. At their nearest, the two edges' k-points lie 0.12 Å⁻¹ apart. The least direct gap is 1.79 eV, at Γ. Here k is in the reciprocal axes of the conventional cell."]}, "run_times": {"this_calculation": ["The learned potential PET-MAD, first guess at the structure, which DFT may not use (32 atoms): 13 s on 4 vCPUs (AMD EPYC).", "BLYP single point (32 atoms, 12 k-points, spin-polarised): 58 s on 4 vCPUs (Intel Xeon).", "BLYP single point (32 atoms, 48 k-points): 10 s on 16 vCPUs (AMD EPYC).", "BLYP relaxation (32 atoms, 12 k-points, 13 steps): 28 s on 16 vCPUs (AMD EPYC).", "BLYP single point with band energies, 3 runs (32 atoms, 12 k-points): from 9 s (bands at 15 k-points) to 13 s (bands at 37 k-points) on 16 vCPUs (AMD EPYC), summing to 32 s.", "Together these used 23 vCPU-minutes."]}}